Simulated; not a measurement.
{"formula": "CoGaTeO6", "space_group": "C2/c", "property": "magnetic ground state among collinear orders", "method": {"name": "r²SCAN+U (U = 2.3 eV on Co)", "program": "dft", "known_error": "On oxides and halides with a U in our tests, it told rightly whether a magnet has a net moment or is an antiferromagnet in 158 of 184, missed measured ordered moments by 0.3 μB on average, and gave an order to 10 of 11 that really have none. Its competing phases and elements may have used any of our builds. Put on one zero, their energies agreed within 0.13 meV per atom in nine of ten, but about one magnetic run in fifty ended in another state."}, "notes": ["The moments are spins alone, and a site's is that within a sphere whose radius is about 0.4 of its atom's shortest bond.", "A label such as O2 counts that element's sites, in the structure's order.", "The values with spin–orbit coupling rest on a further run, with no atom moved and the spins started along c. All the others leave it out.", "The crystal's structure is within 0.1 Å of space group P-31c.", "In our tests on oxides, the gap in r²SCAN with a U missed measured ones by 0.5 eV on average, and was about as often too wide as too narrow.", "With a U, an order of the d orbitals can distort a crystal far more than it really does."], "caution": "Some of these results are doubtful; see the notes after them.", "values": {"magnetic_order": "antiferromagnetic", "kind_of_order_is_decided_in_this_method": false, "net_moment_μB_per_formula_unit": 0.0, "site_moments_μB": {"Co": [3.07, -3.07], "O2": [0.08, -0.08], "O3": [0.08, -0.08], "O1": [0.1, -0.1]}, "with_spin_orbit": {"sizes_of_spin_moments_μB": {"Co": 3.07}}, "without_it_on_the_same_k_points": {"sizes_of_spin_moments_μB": {"Co": 3.07}}, "list_of_orders": [{"order": "the ground state's order (spins opposed in all of the Co–Co pairs at 4.36 Å, none at 4.97 Å and none at 5.01 Å)", "energy_meV_per_magnetic_atom": -24}, {"order": "spins opposed in none of the Co–Co pairs at 4.36 Å, none at 4.97 Å and all at 5.01 Å", "energy_meV_per_magnetic_atom": -14.4}, {"order": "spins opposed in none of the Co–Co pairs at 4.36 Å, all at 4.97 Å and half at 5.01 Å", "energy_meV_per_magnetic_atom": -12.9}, {"order": "spins opposed in half of the Co–Co pairs at 4.36 Å, none at 4.97 Å and none at 5.01 Å", "energy_meV_per_magnetic_atom": -12.2}, {"order": "parallel spins", "energy_meV_per_magnetic_atom": 0}]}, "structure": {"cell": {"a": 4.971, "b": 8.689, "c": 8.707, "beta": 90.25}, "sites": [["Co", "4a", 0, 0, 0], ["Ga", "4e", 0, 0.3334, 0.25], ["Te", "4e", 0, 0.6663, 0.25], ["O", "8f", 0.1596, 0.4971, 0.8708], ["O", "8f", 0.1657, 0.1729, 0.8703], ["O", "8f", 0.1767, 0.1696, 0.3702]], "relaxed_in": "r²SCAN+U (U = 2.3 eV on Co)", "starting_structure": "a calculated one from the Alexandria database"}, "ground_state": {"method": "r²SCAN+U", "program": "dft", "energy_above_hull_meV_per_atom": 108}, "notes_on_the_results": {"notes": ["By their coarse meshes of k-points, the list's energies can be several meV off.", "The crystal's relaxation began in space group P-31c with 18 atoms in the primitive cell, and didn't keep that symmetry.", "Another structure of this formula, one built by analogy with a form of GaCrTeO₆, in space group P4_2nm, lies 107 meV per atom below the crystal.", "Spins are opposed in all of the Co–Co pairs at 4.35 Å and in none at 4.97 Å. The spins form alternating (001) layers, 4.4 Å apart.", "This is the lowest state found from ten collinear starts. The list's distances and energies, per Co, are from rougher runs with fewer k-points, on the structure relaxed from parallel spins. With the two compared states relaxed and with the full k-points, this state lies 24 meV per Co below parallel spins. The list leaves out further states, from −10.2 up.", "The electrons with a U may settle in several states, and this is the lowest that a search found in this cell. The orbitals with a U have less symmetry than the starting structure, and the atoms were free to follow. A run that starts from free atoms' orbitals, with high parallel spins, ends instead in a metal. That lies 28 meV per atom above the lowest state that a search of the orbitals finds, with both on a starting guess that a learned potential had relaxed and DFT hadn't."]}}